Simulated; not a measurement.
{"formula": "CuNbO3", "space_group": "P2_1/c", "property": "spin–orbit splittings at the band edges", "method": {"name": "r²SCAN with spin–orbit coupling", "program": "dft", "known_error": "In our tests on 11 semiconductors with no atom heavier than tellurium, r²SCAN's split-off energies were typically 5% under the measured ones (in Carrier and Wei, arXiv:cond-mat/0403409), while its gaps are usually too narrow, and its spin splittings have had only one test against measurement (Sakano et al., arXiv:1205.3005)."}, "notes": ["The bands, and so the gap, were made self-consistent with spin–orbit coupling, with no atom moved.", "The crystal has an inversion, which with time reversal keeps every level twofold, so no band's spins are split.", "Coordinates of k are in the reciprocal axes of the conventional cell.", "The remaining notes are on the crystal's structure and ground state.", "A real form can lie above another if it is made at high pressure or temperature. DFT can also misrank two forms, as r²SCAN puts rutile above anatase, and hcp Co above bcc.", "r²SCAN binds monovalent Cu in oxides too weakly against divalent Cu and the metal, by about 0.1 eV for each Cu atom in our test against measurement. So it makes Cu₂O unstable against CuO and Cu, though the real one is stable.", "r²SCAN puts Cu's and Ag's filled d levels too high, so such a compound's gap is typically 0.8 to 1.5 eV too narrow, and can close."], "caution": "The crystal's structure or ground state is in some doubt; see the notes after the results.", "structure": {"cell": {"a": 5.65, "b": 5.115, "c": 7.685, "beta": 95.34}, "sites": [["Cu", "4e", 0.2401, 0.2302, 0.0026], ["Nb", "4e", 0.2584, 0.7321, 0.2815], ["O", "4e", 0.0527, 0.0646, 0.8079], ["O", "4e", 0.2469, 0.6215, 0.0056], ["O", "4e", 0.437, 0.0549, 0.1917]], "relaxed_in": "r²SCAN", "starting_structure": "a calculated one from the Open Quantum Materials Database"}, "values": {"r²SCAN_gap_without_the_coupling_eV": 0.82, "r²SCAN_gap_with_the_coupling_eV": 0.81, "valence_top_at": "near k = (0, 0.46, 0)", "conduction_bottom_at": "Γ", "valence_spin_splitting_meV": 0, "valence_spin_splitting_coefficient_α_eV_Å": 0, "conduction_spin_splitting_meV": 0, "conduction_spin_splitting_coefficient_α_eV_Å": 0}, "measured": ["Measured on CuNbO3 (monoclinic, C2/m): band gap 2.0 eV.", "Measured on CuNbO3 (C2/m): band gap 2.0 eV (approximate value)."], "ground_state": {"method": "r²SCAN", "program": "dft", "energy_above_hull_meV_per_atom": 73, "magnetic_order": "none"}, "notes_on_the_results": {"notes": ["Without the coupling, neither edge is a threefold level that lies clear of the other bands, so no split-off energy is given.", "The remaining notes are on the crystal's structure and ground state.", "Another structure of this formula, a measured one (COD 1530352) in space group C2/m, lies 41 meV per atom below the crystal."]}, "run_times": {"this_property": ["r²SCAN+SOC single point with band energies (20 atoms, 72 k-points, with a search for the band edges over many further k-points): 21 s on 16 vCPUs (AMD EPYC)."]}}